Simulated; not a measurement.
{"formula": "GeV2I6", "space_group": "C2/m", "property": "refractive index and optical absorption", "method": {"name": "r²SCAN+U+rVV10 by independent particles, moved to HSE06's gap, without excitons, local fields, phonons or spin–orbit coupling", "program": "dft", "known_error": "We have no test on magnets, and in our tests on 54 other crystals with direct gaps over 1.2 eV, it missed the refractive index measured below the gap by 3% on average."}, "notes": ["In a magnet one shift for all transitions is crude, and those within an ion's own shell, which colour many such crystals, are missing. Local fields would lower the index and the absorption most for light polarised perpendicular to its layers. In our tests on four layered semiconductors, that index less the one within the layers was 0.2 to 0.6 too high, so a large birefringence may be half the real one, and a small one many times too small or of the wrong sign. If p, d or f levels of I form a band edge, spin–orbit coupling mixes them, which can brighten a weak or forbidden transition, though not one that parity forbids.", "Spin–orbit coupling, which is left out, narrows the band gap by an estimated 0.06 eV, and may move the onsets by as much.", "The onsets share the error of HSE06's gap. In our tests on 44 magnetic insulators of 3d metals, HSE06 missed the measured gap, mostly an edge of absorption, by 0.7 eV on average, and was usually too wide.", "Coordinates of k are in the reciprocal axes of the conventional cell.", "The remaining notes are on the crystal's structure and ground state.", "In our tests on five chlorides and bromides, the gap in r²SCAN with a U was up to 1.5 eV too narrow.", "r²SCAN+U+rVV10 can choose the wrong magnetic order, or give one to a crystal that really has none."], "caution": "The crystal's structure or ground state is in some doubt; see the notes after the results.", "values": {"refractive_index_at_long_wavelengths": 2.39, "electronic_permittivity": 5.72, "refractive_index_at_589_nm": 2.56, "refractive_index_at_589_nm_by_polarisation": {"at 32° from a": 2.47, "at 48° from c": 2.6, "along b": 2.61}, "birefringence_at_long_wavelengths": 0.101, "birefringence_at_589_nm": 0.141, "abbe_number": null, "onset_of_direct_absorption_at_1_per_μm_eV": 2.84, "onset_above_band_gap_eV": 0.15, "onset_of_direct_absorption_at_10_per_μm_eV": 3.37, "direct_absorption_at_589_nm_per_μm": 0, "efficiency_of_an_ideal_solar_cell_0.5_μm_thick_by_direct_absorption_percent": 6.4}, "structure": {"cell": {"a": 15.392, "b": 4.137, "c": 9.883, "beta": 105.52}, "sites": [["Ge", "2a", 0, 0, 0], ["V", "4i", 0.3328, 0, 0.6655], ["I", "4i", 0.0341, 0, 0.3113], ["I", "4i", 0.3006, 0, 0.3661], ["I", "4i", 0.3565, 0, 0.9641]], "relaxed_in": "r²SCAN+U+rVV10 (U = 1 eV on V)", "starting_structure": "a calculated one from the Alexandria database"}, "ground_state": {"method": "r²SCAN+U+rVV10", "program": "dft", "energy_above_hull_meV_per_atom": 5, "magnetic_order": "ferromagnetic", "kind_of_order_is_decided_in_this_method": false}, "notes_on_the_results": {"notes": ["Every transition is moved up by 0.52 eV, which makes the least direct gap 2.74 eV, as in HSE06. The band gap in HSE06 is 2.69 eV, and without phonons nothing is absorbed between the two.", "The transition across r²SCAN+U+rVV10's least direct gap, at the zone-boundary point k = (1, 0, −0.5), is weak: its Kane energy 2|p|²/m is 0.56 eV, as a mean over polarisations. The first transition at that point whose mean Kane energy is 1 eV or more lies 0.38 eV higher.", "The polarisations' onsets lie close together: their spread, from where one reaches 1 per μm to where all do, is 0.05 eV.", "Up to 10 eV, the mean ε₂, smoothed by 0.1 eV, has a peak of 8.9 at 5.2 eV.", "The mean index rises by 0.1679 from 656 to 486 nm, for an Abbe number of 9.3, which doesn't count, since the crystal absorbs at or near those wavelengths.", "Sunlight (AM1.5G) offers 4.1 mA/cm² above the band gap of 2.69 eV, of which a film 500 nm thick on a mirror, with no reflection at its front, absorbs 2.9. With only the radiative loss of a perfect absorber with that gap, a film's efficiency would be 6.4%.", "The remaining notes are on the crystal's structure and ground state.", "The magnetic order is undecided, since the lowest states are too close to rank with confidence.", "The gap depends on the order: in r²SCAN+U+rVV10 and on the same k-points, another state, with opposed spins and no net moment, has a gap that is 0.14 eV wider."]}, "run_times": {"this_property": ["HSE06 single point with band energies (9 atoms, 25 k-points, bands at 9 k-points, spin-polarised): 49 s on 16 vCPUs (Intel Xeon).", "r²SCAN+U+rVV10 single point with independent-particle optics (9 atoms, 160 k-points, 80-point k-mesh for the optics, 137 bands, k·p interpolation between the k-points, spin-polarised): 62 s on 16 vCPUs (Intel Xeon).", "r²SCAN+U+rVV10 single point with independent-particle optics (9 atoms, 160 k-points, 1 k-point for the optics, 29 empty bands, spin-polarised): 59 s on 16 vCPUs (Intel Xeon).", "Together these used 45 vCPU-minutes."]}}